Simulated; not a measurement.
{"series": "Exchange of X in Rh(cod)X with H2, in the gas", "what_changes": "the ligand X", "about": "These values are gathered from the members' own records, and the series may have further members that aren't given here. A pair of members is compared in the methods that have both. The methods disagree on it if two put it in opposite orders, each by more than any stated margin, and it's otherwise too close to tell if one is within that margin. Signs are counted likewise. A percentage is null where the mean size is within the margin. Agreement between methods doesn't show that they're right.", "quantities": [{"quantity": "the reaction's enthalpy at 298 K, in kJ/mol", "methods_and_checks": ["Single points, in Gaussian bases, on PBE0-D3(BJ) structures, with shared vibrational and spin–orbit terms. CCSD(T) is in a triple-zeta basis, with MP2's correction to quadruple zeta. A member may never have been made. The check that follows covers only the members that are marked as within it. On 30 measured exchange enthalpies (nearly all the mean, per ligand, of replacing all of a centre's halides, methyls or hydrides with HF or water), ωB97M-V is off by a mean of 5 kJ/mol (11%), and passes the marks that were set beforehand."], "members": [{"member": "RhCp(cod) (X = Cp)", "ωB97M-V": 205.9, "PBE0-D3(BJ)": 202.8, "r²SCAN-D4": 206.7, "ωB97M(2)": 240.4, "CCSD(T)": 223.6}, {"member": "Rh(MeCp)(cod) (X = MeCp, methylcyclopentadienyl)", "note": "The reaction energy by ωB97M(2) lies 36 kJ/mol outside the range of ωB97M-V, PBE0-D3(BJ) and r²SCAN-D4. Either side may be wrong, as where one determinant describes a species badly.", "ωB97M-V": 207.2, "PBE0-D3(BJ)": 203.0, "r²SCAN-D4": 206.9, "ωB97M(2)": 243.0, "CCSD(T)": 226.5}, {"member": "Rh(EtCp)(cod) (X = EtCp, ethylcyclopentadienyl)", "note": "The reaction energy by ωB97M(2) lies 36 kJ/mol outside the range of ωB97M-V, PBE0-D3(BJ) and r²SCAN-D4. Either side may be wrong, as where one determinant describes a species badly.", "ωB97M-V": 209.9, "PBE0-D3(BJ)": 205.5, "r²SCAN-D4": 208.5, "ωB97M(2)": 245.7, "CCSD(T)": 229.5}, {"member": "Rh(C5Me5)(cod) (X = C5Me5, pentamethylcyclopentadienyl)", "note": "The reaction energy by ωB97M(2) lies 39 kJ/mol outside the range of ωB97M-V, PBE0-D3(BJ) and r²SCAN-D4. Either side may be wrong, as where one determinant describes a species badly.", "ωB97M-V": 218.3, "PBE0-D3(BJ)": 213.8, "r²SCAN-D4": 215.9, "ωB97M(2)": 257.3}, {"member": "Rh(allyl)(cod) (X = allyl, allyl)", "ωB97M-V": 103.4, "PBE0-D3(BJ)": 105.3, "r²SCAN-D4": 115.8, "ωB97M(2)": 126.3, "CCSD(T)": 115.1}, {"member": "RhCl(cod) (X = Cl)", "ωB97M-V": 123.6, "PBE0-D3(BJ)": 126.4, "r²SCAN-D4": 133.9, "ωB97M(2)": 131.6, "CCSD(T)": 128.3}, {"member": "Rh(acac)(cod) (X = acac, acetylacetonato)", "ωB97M-V": 176.0, "PBE0-D3(BJ)": 165.3, "r²SCAN-D4": 183.6, "ωB97M(2)": 193.6, "CCSD(T)": 188.0}, {"member": "Rh(hfac)(cod) (X = hfac, hexafluoroacetylacetonato)", "ωB97M-V": 201.8, "PBE0-D3(BJ)": 192.2, "r²SCAN-D4": 210.7, "ωB97M(2)": 217.7}, {"member": "Rh(thd)(cod) (X = thd, 2,2,6,6-tetramethyl-3,5-heptanedionato)", "ωB97M-V": 175.1, "PBE0-D3(BJ)": 164.7, "r²SCAN-D4": 183.1, "ωB97M(2)": 193.7}, {"member": "Rh(Me-amd)(cod) (X = Me-amd, N,N'-dimethylacetamidinato)", "ωB97M-V": 132.0, "PBE0-D3(BJ)": 130.3, "r²SCAN-D4": 142.7, "ωB97M(2)": 156.0, "CCSD(T)": 152.8}, {"member": "Rh(iPr-amd)(cod) (X = iPr-amd, N,N'-diisopropylacetamidinato)", "ωB97M-V": 134.0, "PBE0-D3(BJ)": 129.6, "r²SCAN-D4": 139.2, "ωB97M(2)": 157.5}], "agreement": {"margin": 4.0, "all methods": {"on_each_member's_sign": {"agree": 11, "disagree": 0}, "on_each_pair's_order": {"agree": 45, "disagree": 0, "too_close_to_tell": 10}}, "PBE0-D3(BJ) against ωB97M-V": {"on_each_member's_sign": {"agree": 11, "disagree": 0}, "on_each_pair's_order": {"agree": 48, "disagree": 0, "too_close_to_tell": 7}, "mean_difference": -4.39, "mean_absolute_difference_as_percent_of_the_mean_size": 3.1, "mean_absolute_difference_in_changes_between_members_as_percent_of_their_mean_size": 10.9}, "r²SCAN-D4 against ωB97M-V": {"on_each_member's_sign": {"agree": 11, "disagree": 0}, "on_each_pair's_order": {"agree": 47, "disagree": 0, "too_close_to_tell": 8}, "mean_difference": 5.44, "mean_absolute_difference_as_percent_of_the_mean_size": 3.6, "mean_absolute_difference_in_changes_between_members_as_percent_of_their_mean_size": 13.2}, "ωB97M(2) against ωB97M-V": {"on_each_member's_sign": {"agree": 11, "disagree": 0}, "on_each_pair's_order": {"agree": 50, "disagree": 0, "too_close_to_tell": 5}, "mean_difference": 25.1, "mean_absolute_difference_as_percent_of_the_mean_size": 14.6, "mean_absolute_difference_in_changes_between_members_as_percent_of_their_mean_size": 24.5}, "CCSD(T) against ωB97M-V": {"on_each_member's_sign": {"agree": 7, "disagree": 0}, "on_each_pair's_order": {"agree": 18, "disagree": 0, "too_close_to_tell": 3}, "mean_difference": 15.1, "mean_absolute_difference_as_percent_of_the_mean_size": 9.1, "mean_absolute_difference_in_changes_between_members_as_percent_of_their_mean_size": 12.7}}}, {"quantity": "the saddle point's enthalpy over the separate reactants at 298 K, in kJ/mol", "methods_and_checks": ["Single points, in Gaussian bases, on PBE0-D3(BJ) structures, with shared vibrational and spin–orbit terms. CCSD(T) is in a triple-zeta basis, with MP2's correction to quadruple zeta. A member may never have been made. The check that follows covers only the members that are marked as within it. A check on 9 measured activation energies (of β-hydride elimination from alkyls of B, Al and Ga, and of the decay of SiH4, Si2H6 and GeH4) missed its marks, as only 5 gave a saddle in PBE0. With ωB97M-V added for such saddles, 9 of the same cases give one, and ωB97M-V is off by a mean of 10 kJ/mol (6.3%), and most on Si2H6, whose saddle lies under its products. Its changes between like molecules are 83% off, and too few are clear for a verdict. Any complex of the two reactants isn't calculated here. Where a Lewis acid meets a base such as NH3 or H2O, the barrier from their complex can be higher by 100 kJ/mol or more."], "members": [{"member": "RhCp(cod) (X = Cp)", "note": "In enthalpy the saddle lies below the separate products, so parting those takes more than this barrier. Oxidative addition followed by reductive elimination, a common path on a centre with d electrons to spare, wasn't searched.", "ωB97M-V": 160.5, "PBE0-D3(BJ)": 139.7, "r²SCAN-D4": 132.2, "ωB97M(2)": 170.8, "CCSD(T)": 165.3}, {"member": "Rh(MeCp)(cod) (X = MeCp, methylcyclopentadienyl)", "note": "In enthalpy the saddle lies below the separate products, so parting those takes more than this barrier. Oxidative addition followed by reductive elimination, a common path on a centre with d electrons to spare, wasn't searched. The reaction energy by ωB97M(2) lies 36 kJ/mol outside the range of ωB97M-V, PBE0-D3(BJ) and r²SCAN-D4. Either side may be wrong, as where one determinant describes a species badly.", "ωB97M-V": 162.4, "PBE0-D3(BJ)": 140.3, "r²SCAN-D4": 132.8, "ωB97M(2)": 173.2, "CCSD(T)": 167.9}, {"member": "Rh(EtCp)(cod) (X = EtCp, ethylcyclopentadienyl)", "note": "In enthalpy the saddle lies below the separate products, so parting those takes more than this barrier. Oxidative addition followed by reductive elimination, a common path on a centre with d electrons to spare, wasn't searched. The reaction energy by ωB97M(2) lies 36 kJ/mol outside the range of ωB97M-V, PBE0-D3(BJ) and r²SCAN-D4. Either side may be wrong, as where one determinant describes a species badly.", "ωB97M-V": 167.1, "PBE0-D3(BJ)": 144.4, "r²SCAN-D4": 136.4, "ωB97M(2)": 177.0, "CCSD(T)": 171.8}, {"member": "Rh(C5Me5)(cod) (X = C5Me5, pentamethylcyclopentadienyl)", "note": "In enthalpy the saddle lies below the separate products, so parting those takes more than this barrier. Oxidative addition followed by reductive elimination, a common path on a centre with d electrons to spare, wasn't searched. The reaction energy by ωB97M(2) lies 39 kJ/mol outside the range of ωB97M-V, PBE0-D3(BJ) and r²SCAN-D4. Either side may be wrong, as where one determinant describes a species badly.", "ωB97M-V": 184.2, "PBE0-D3(BJ)": 162.2, "r²SCAN-D4": 152.7, "ωB97M(2)": 193.8}, {"member": "Rh(acac)(cod) (X = acac, acetylacetonato)", "note": "In enthalpy the saddle lies below the separate products, so parting those takes more than this barrier. Oxidative addition followed by reductive elimination, a common path on a centre with d electrons to spare, wasn't searched.", "ωB97M-V": 115.8, "PBE0-D3(BJ)": 100.5, "r²SCAN-D4": 106.9, "ωB97M(2)": 121.4, "CCSD(T)": 121.2}, {"member": "Rh(hfac)(cod) (X = hfac, hexafluoroacetylacetonato)", "note": "In enthalpy the saddle lies below the separate products, so parting those takes more than this barrier. Oxidative addition followed by reductive elimination, a common path on a centre with d electrons to spare, wasn't searched.", "ωB97M-V": 111.8, "PBE0-D3(BJ)": 94.2, "r²SCAN-D4": 98.0, "ωB97M(2)": 116.1}, {"member": "Rh(thd)(cod) (X = thd, 2,2,6,6-tetramethyl-3,5-heptanedionato)", "note": "In enthalpy the saddle lies below the separate products, so parting those takes more than this barrier. Oxidative addition followed by reductive elimination, a common path on a centre with d electrons to spare, wasn't searched.", "ωB97M-V": 113.6, "PBE0-D3(BJ)": 99.0, "r²SCAN-D4": 105.1, "ωB97M(2)": 120.0}, {"member": "Rh(Me-amd)(cod) (X = Me-amd, N,N'-dimethylacetamidinato)", "note": "In enthalpy the saddle lies below the separate products, so parting those takes more than this barrier. Oxidative addition followed by reductive elimination, a common path on a centre with d electrons to spare, wasn't searched.", "ωB97M-V": 71.1, "PBE0-D3(BJ)": 59.0, "r²SCAN-D4": 61.4, "ωB97M(2)": 74.9, "CCSD(T)": 74.3}, {"member": "Rh(iPr-amd)(cod) (X = iPr-amd, N,N'-diisopropylacetamidinato)", "note": "In enthalpy the saddle lies below the separate products, so parting those takes more than this barrier. Oxidative addition followed by reductive elimination, a common path on a centre with d electrons to spare, wasn't searched.", "ωB97M-V": 74.1, "PBE0-D3(BJ)": 62.0, "r²SCAN-D4": 62.8, "ωB97M(2)": 76.6}], "agreement": {"margin": 4.0, "all methods": {"on_each_member's_sign": {"agree": 9, "disagree": 0}, "on_each_pair's_order": {"agree": 30, "disagree": 0, "too_close_to_tell": 6}}, "PBE0-D3(BJ) against ωB97M-V": {"on_each_member's_sign": {"agree": 9, "disagree": 0}, "on_each_pair's_order": {"agree": 31, "disagree": 0, "too_close_to_tell": 5}, "mean_difference": -17.7, "mean_absolute_difference_as_percent_of_the_mean_size": 13.7, "mean_absolute_difference_in_changes_between_members_as_percent_of_their_mean_size": 10.5}, "r²SCAN-D4 against ωB97M-V": {"on_each_member's_sign": {"agree": 9, "disagree": 0}, "on_each_pair's_order": {"agree": 30, "disagree": 0, "too_close_to_tell": 6}, "mean_difference": -19.1, "mean_absolute_difference_as_percent_of_the_mean_size": 14.8, "mean_absolute_difference_in_changes_between_members_as_percent_of_their_mean_size": 24.4}, "ωB97M(2) against ωB97M-V": {"on_each_member's_sign": {"agree": 9, "disagree": 0}, "on_each_pair's_order": {"agree": 30, "disagree": 0, "too_close_to_tell": 6}, "mean_difference": 7.02, "mean_absolute_difference_as_percent_of_the_mean_size": 5.4, "mean_absolute_difference_in_changes_between_members_as_percent_of_their_mean_size": 7.7}, "CCSD(T) against ωB97M-V": {"on_each_member's_sign": {"agree": 5, "disagree": 0}, "on_each_pair's_order": {"agree": 8, "disagree": 0, "too_close_to_tell": 2}, "mean_difference": 4.72, "mean_absolute_difference_as_percent_of_the_mean_size": 3.5, "mean_absolute_difference_in_changes_between_members_as_percent_of_their_mean_size": 2.2}}}]}